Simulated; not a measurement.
{"formula": "ZrPd14Ag", "space_group": "P4/mmm", "property": "electric field gradients and quadrupole couplings", "method": {"name": "r²SCAN", "program": "our DFT code", "known_error": "In our tests on 74 crystals, 83 quadrupole couplings of various elements lay typically 10% from the measured ones, and within 25% four times in five, though small ones can be far off."}, "notes": ["The gradients are for atoms at rest. Vzz is the tensor's principal value of largest size. A coupling is the size of eQVzz/h, for the isotope's tabulated quadrupole moment Q (Stone, IAEA, INDC(NDS)-0833, 2021). A site's number counts its element's sites in the structure's order."], "caution": "Some of these results are doubtful; see the notes after them.", "values": {"sites": {"Zr": {"Vzz_1e21_V_per_m2": -2.12, "asymmetry": 0.0, "isotope": "91Zr", "quadrupole_coupling_size_MHz": 9.03, "highest_NQR_line_MHz": 2.71}, "Pd1": {"Vzz_1e21_V_per_m2": -2.64, "asymmetry": 0.0, "Vzz_axis": "along c", "isotope": "105Pd", "quadrupole_coupling_size_MHz": 42.2, "highest_NQR_line_MHz": 12.6}, "Pd2": {"Vzz_1e21_V_per_m2": -3.45, "asymmetry": 0.0, "Vzz_axis": "along c", "isotope": "105Pd", "quadrupole_coupling_size_MHz": 55.1, "highest_NQR_line_MHz": 16.5}, "Pd3": {"Vzz_1e21_V_per_m2": -0.93, "asymmetry": 0.54, "Vzz_axis": "at right angles to c (towards a neighbouring Pd)", "isotope": "105Pd", "quadrupole_coupling_size_MHz": 14.8, "highest_NQR_line_MHz": 4.22}, "Pd4": {"Vzz_1e21_V_per_m2": 9.57, "asymmetry": 0.03, "Vzz_axis": "at right angles to c (towards a neighbouring Zr)", "isotope": "105Pd", "quadrupole_coupling_size_MHz": 153, "highest_NQR_line_MHz": 45.8}, "Pd5": {"Vzz_1e21_V_per_m2": 3.81, "asymmetry": 0.11, "Vzz_axis": "along its bonds to Pd and Zr", "isotope": "105Pd", "quadrupole_coupling_size_MHz": 60.7, "highest_NQR_line_MHz": 18.2}, "Ag": {"Vzz_1e21_V_per_m2": 1.14, "asymmetry": 0.0}}}, "structure": {"cell": {"a": 5.59, "c": 7.855}, "sites": [["Zr", "1a", 0, 0, 0], ["Pd", "1b", 0, 0, 0.5], ["Pd", "1d", 0.5, 0.5, 0.5], ["Pd", "2e", 0, 0.5, 0.5], ["Pd", "2f", 0, 0.5, 0], ["Pd", "8r", 0.248, 0.248, 0.2506], ["Ag", "1c", 0.5, 0.5, 0]], "relaxed_in": "r²SCAN", "starting_structure": "a calculated one from the Alexandria database"}, "ground_state": {"method": "r²SCAN", "program": "our DFT code", "energy_above_hull_meV_per_atom": 20, "magnetic_order": "none"}, "notes_on_the_results": {"notes": ["By Löwdin's projections, Pd2's d orbitals hold 9.38 electrons, and dxy + dx²−y² − (dxz + dyz)/2 − dz² is −0.10, with z along the axis of Vzz; Pd4's d orbitals hold 9.33 electrons, and dxy + dx²−y² − (dxz + dyz)/2 − dz² is +0.08, with z along the axis of Vzz; Pd5's d orbitals hold 9.33 electrons, and dxy + dx²−y² − (dxz + dyz)/2 − dz² is +0.03, with z along the axis of Vzz. These counts move charge from anions to cations, so they compare only between sites with like neighbours, and to about 0.03 electron. A positive imbalance makes Vzz more positive, but uneven p orbitals, which aren't counted, often outweigh it.", "The gradient at Pd1, Pd2, Pd3, Pd4 and Pd5 is what is left of large parts that cancel. In our repeats of gradients over 0.3 × 10²¹ V/m² that passed our other checks, our DFT code's and VASP's sizes differed by over a quarter at 3 of 36 sites of Pd and 12 of 55 of Pt.", "At Zr and Ag, a coarser mesh of k-points may change the gradient by up to a quarter, or by 0.04 × 10²¹ V/m² where it is small."]}, "run_times": {"this_property": ["Our DFT code, r²SCAN single point with electric field gradients (16 atoms, 768 k-points): 34 s on 16 vCPUs (Intel Xeon).", "Our DFT code, r²SCAN single point with electric field gradients (16 atoms, 392 k-points): 48 s on 4 vCPUs (Intel Xeon).", "Our DFT code, r²SCAN single point (16 atoms, 864 k-points): 35 s on 16 vCPUs (Intel Xeon).", "Together these used 22 vCPU-minutes."]}}